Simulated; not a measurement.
{"material": "amorphous BaO on SiGe", "family": "amorphous insulators on silicon, germanium and other cubic channels", "design": {"channel": "SiGe", "host": "Ba", "guest": null, "share": 0.1, "nitrogen": 0}, "what": "one periodic stack of amorphous BaO and SiGe(001), with two interfaces", "formula": "Ba51Ge44O67Si44", "method": "A stack is periodic, with two abrupt interfaces on SiGe(001), and has no native oxide, interlayer, hydrogen or fixed charge. The insulator has just enough extra anions to take the electrons of the faces' cut bonds. The channel is an unstrained, ordered cell of eight atoms, and not a random alloy. The insulator was melted and quenched between the faces by the learned potential PET-MAD, with every mass set to 25 u, under restraints that keep the channel whole, its back bonds free of anions, the anions apart and the film unpolarised. Then r²SCAN relaxed it for up to about eight steps at one k-point, with the channel's inner planes held, and lined up the two sides by the potentials at their atoms. The insulator's edges are medians over 6 cells of the glass alone, which PET-MAD quenched and r²SCAN relaxed. They are from PBE0 with 1/ε∞ of exact exchange, in one snapshot of PET-MAD's zero-point and 300 K vibrations. The channel's edges are HSE06's at r²SCAN's lattice, with the valence edge raised as spin–orbit coupling raises r²SCAN's. The code is our DFT code, but for the channel's lattice and spin–orbit shift and the glass's ε∞, which are VASP's.", "check_against_measurements": {"summary": "This method failed its check, against internal photoemission from one group on 12 channels and photoemission from seven groups on silicon. Between channels, a change in the insulator's conduction edge over the channel's valence edge was 0.68 eV off (root mean square), where 0.5 was allowed and predicting no change gives 0.70. A change of insulator was 0.69 eV off for electrons, against 0.64, and 0.87 for holes, against 0.92. Without silica, both were about twice as far off as predicting no change. Against internal photoemission, the conduction edges of insulators other than silica lay 0.5 eV too low on silicon, on average, and 0.5 eV too high on germanium. Barriers for holes were 0.7 eV too high on average, and Al₂O₃'s and HfO₂'s on silicon 0.9 to 2.3 eV too high. Nine of the alloy channels weren't compared, SiGe among them. The channel's gap, which the barrier for electrons subtracts, is unchecked, as are the density, the permittivity and the bonds.", "properties": {}}, "caveats": ["The potential feels no long-range field, and it sets where the ions near the interface end up, and so the interface's dipole. Melting eight pairs again in r²SCAN moved their mean barriers by up to 0.7 eV, and the standard errors leave that out.", "A stack has a gap if r²SCAN gives it over 0.3 eV at its one k-point. The others are averaged in, and the mean is unsound if they are the majority.", "By our own rule, a cell is partly crystallised if its cations' strongest Bragg peak is over half a perfect crystal's. Glassy ones have 0.15 to 0.4 of it, and some lie between.", "The hybrid's gaps of these glasses can miss those of real films by about 2 eV either way. Silica's is 9.9 eV against a measured 8.9 (Afanas'ev and Stesmans, 2000)."], "this_stack": {"electron_barrier_ev": 1.277, "hole_barrier_ev": 1.538, "r2scan_gap_at_one_k_point_ev": 0.99}, "mean_of_all_stacks": {"electron_barrier_ev": 0.927, "hole_barrier_ev": 1.889, "percent_with_a_gap": 80.0}, "partly_crystallised": false, "strongest_bragg_peak_of_the_cations": 0.198, "mean_atom_of_the_channel_faces": {"bonds_to_insulator_anions": 2.0, "bonds_to_insulator_cations": 0.0, "bonds_along_the_face": 0.0, "share_with_under_four_bonds": 0.0}, "largest_force_left_ev_angstrom": 0.068, "quench_ps": 13.8, "structure_from_learned_potential": {"lattice_angstrom": [[11.106, 0.0, 0.0], [0.0, 11.106, 0.0], [0.0, 0.0, 38.68]], "sites_fractional": [["Si", 0.0319, 0.0129, 0.3639], ["Ge", 0.2285, 0.235, 0.3567], ["Si", 0.982, 0.4731, 0.3603], ["Ge", 0.2548, 0.7664, 0.3595], ["Si", 0.481, 0.9729, 0.36], ["Ge", 0.7682, 0.2721, 0.3573], ["Si", 0.5219, 0.5202, 0.3597], ["Ge", 0.731, 0.7332, 0.3576], ["Si", 0.1125, 0.3716, 0.3218], ["Ge", 0.383, 0.1227, 0.3244], ["Si", 0.1196, 0.8795, 0.3232], ["Ge", 0.3765, 0.6226, 0.3247], ["Si", 0.6206, 0.3793, 0.3229], ["Ge", 0.8859, 0.1187, 0.3263], ["Si", 0.618, 0.8739, 0.3227], ["Ge", 0.8834, 0.6214, 0.3246], ["Si", 0.9984, 0.2442, 0.2868], ["Ge", 0.2488, 0.0021, 0.2875], ["Si", 0.0024, 0.7496, 0.2881], ["Ge", 0.2451, 0.4993, 0.2883], ["Si", 0.5032, 0.2496, 0.2878], ["Ge", 0.7485, 0.0016, 0.2889], ["Si", 0.4993, 0.7473, 0.2872], ["Ge", 0.7488, 0.503, 0.2873], ["Si", 0.1223, 0.125, 0.2512], ["Ge", 0.3778, 0.375, 0.2512], ["Si", 0.1223, 0.625, 0.2512], ["Ge", 0.3778, 0.875, 0.2512], ["Si", 0.6223, 0.125, 0.2512], ["Ge", 0.8778, 0.375, 0.2512], ["Si", 0.6223, 0.625, 0.2512], ["Ge", 0.8778, 0.875, 0.2512], ["Si", 0.0027, 0.0, 0.2153], ["Ge", 0.2472, 0.25, 0.2153], ["Si", 0.0027, 0.5, 0.2153], ["Ge", 0.2472, 0.75, 0.2153], ["Si", 0.5027, 0.0, 0.2153], ["Ge", 0.7472, 0.25, 0.2153], ["Si", 0.5027, 0.5, 0.2153], ["Ge", 0.7472, 0.75, 0.2153], ["Si", 0.1223, 0.375, 0.1795], ["Ge", 0.3778, 0.125, 0.1795], ["Si", 0.1223, 0.875, 0.1795], ["Ge", 0.3778, 0.625, 0.1795], ["Si", 0.6223, 0.375, 0.1795], ["Ge", 0.8778, 0.125, 0.1795], ["Si", 0.6223, 0.875, 0.1795], ["Ge", 0.8778, 0.625, 0.1795], ["Si", 0.0027, 0.25, 0.1436], ["Ge", 0.2472, 0.0, 0.1436], ["Si", 0.0027, 0.75, 0.1436], ["Ge", 0.2472, 0.5, 0.1436], ["Si", 0.5027, 0.25, 0.1436], ["Ge", 0.7472, 0.0, 0.1436], ["Si", 0.5027, 0.75, 0.1436], ["Ge", 0.7472, 0.5, 0.1436], ["Si", 0.1223, 0.125, 0.1077], ["Ge", 0.3778, 0.375, 0.1077], ["Si", 0.1223, 0.625, 0.1077], ["Ge", 0.3778, 0.875, 0.1077], ["Si", 0.6223, 0.125, 0.1077], ["Ge", 0.8778, 0.375, 0.1077], ["Si", 0.6223, 0.625, 0.1077], ["Ge", 0.8778, 0.875, 0.1077], ["Si", 0.0055, 0.001, 0.0707], ["Ge", 0.2456, 0.2475, 0.0719], ["Si", 0.999, 0.506, 0.0728], ["Ge", 0.2491, 0.7473, 0.07], ["Si", 0.4991, 0.0061, 0.0724], ["Ge", 0.7472, 0.2473, 0.071], ["Si", 0.5034, 0.5008, 0.0709], ["Ge", 0.7427, 0.7523, 0.0723], ["Si", 0.1201, 0.3806, 0.0393], ["Ge", 0.3758, 0.1252, 0.0349], ["Si", 0.1192, 0.8707, 0.0337], ["Ge", 0.3908, 0.6321, 0.0331], ["Si", 0.6135, 0.3657, 0.0353], ["Ge", 0.8892, 0.1346, 0.0346], ["Si", 0.6184, 0.8827, 0.0378], ["Ge", 0.8735, 0.6294, 0.0369], ["Si", 0.9907, 0.29, 0.9996], ["Ge", 0.2677, 0.9804, 0.9986], ["Si", 0.9685, 0.7686, 0.9995], ["Ge", 0.2581, 0.489, 0.004], ["Si", 0.4676, 0.2675, 0.9975], ["Ge", 0.7596, 0.9937, 0.0031], ["Si", 0.4958, 0.783, 0.9977], ["Ge", 0.7545, 0.4867, 0.0037], ["O", 0.7173, 0.2266, 0.3982], ["O", 0.8268, 0.0468, 0.5763], ["Ba", 0.9684, 0.2449, 0.6033], ["Ba", 0.3074, 0.6316, 0.8491], ["O", 0.4372, 0.1653, 0.6389], ["Ba", 0.9483, 0.5005, 0.9241], ["O", 0.471, 0.6555, 0.5897], ["O", 0.924, 0.6441, 0.7036], ["Ba", 0.4829, 0.9587, 0.9205], ["O", 0.25, 0.0318, 0.7156], ["O", 0.7318, 0.0345, 0.9598], ["O", 0.823, 0.8138, 0.7827], ["Ba", 0.7886, 0.8222, 0.9222], ["O", 0.5918, 0.8594, 0.6665], ["Ba", 0.348, 0.9097, 0.4373], ["Ba", 0.2904, 0.3419, 0.9256], ["Ba", 0.4751, 0.0304, 0.6932], ["O", 0.8721, 0.8779, 0.9912], ["Ba", 0.2128, 0.7239, 0.9343], ["O", 0.1306, 0.1165, 0.3752], ["Ba", 0.0609, 0.4178, 0.5178], ["O", 0.0234, 0.3731, 0.655], ["O", 0.5986, 0.5655, 0.707], ["O", 0.4009, 0.4807, 0.8928], ["O", 0.7669, 0.9961, 0.4777], ["O", 0.4974, 0.217, 0.9595], ["O", 0.4488, 0.2593, 0.7216], ["Ba", 0.777, 0.4834, 0.7415], ["O", 0.4931, 0.3497, 0.5643], ["O", 0.1063, 0.3262, 0.7396], ["O", 0.5891, 0.3957, 0.4665], ["O", 0.8764, 0.382, 0.3744], ["Ba", 0.267, 0.0925, 0.5826], ["Ba", 0.9655, 0.7167, 0.4254], ["Ba", 0.623, 0.6262, 0.4471], ["Ba", 0.6513, 0.5237, 0.5671], ["Ba", 0.9493, 0.2055, 0.6992], ["O", 0.9136, 0.5223, 0.8051], ["O", 0.3741, 0.8762, 0.369], ["O", 0.8466, 0.1737, 0.7986], ["Ba", 0.9726, 0.8909, 0.5963], ["O", 0.9976, 0.718, 0.9618], ["Ba", 0.4519, 0.504, 0.7548], ["O", 0.5656, 0.7639, 0.9618], ["O", 0.4974, 0.9942, 0.7695], ["Ba", 0.5633, 0.3545, 0.6721], ["Ba", 0.8483, 0.5372, 0.6456], ["Ba", 0.1409, 0.5107, 0.6963], ["O", 0.7379, 0.3728, 0.6095], ["Ba", 0.1584, 0.1956, 0.4484], ["Ba", 0.6085, 0.1816, 0.5923], ["Ba", 0.0029, 0.6795, 0.7651], ["Ba", 0.3046, 0.1645, 0.7654], ["O", 0.9308, 0.9697, 0.7136], ["Ba", 0.8137, 0.3615, 0.4501], ["Ba", 0.3228, 0.4501, 0.5958], ["O", 0.763, 0.7755, 0.4005], ["O", 0.0977, 0.6162, 0.8868], ["Ba", 0.7614, 0.8136, 0.711], ["Ba", 0.9285, 0.0472, 0.516], ["O", 0.1449, 0.9188, 0.5564], ["Ba", 0.2497, 0.2347, 0.6715], ["Ba", 0.7339, 0.4408, 0.8399], ["O", 0.9726, 0.9452, 0.8893], ["Ba", 0.9723, 0.9944, 0.7769], ["Ba", 0.7209, 0.2635, 0.9445], ["Ba", 0.631, 0.8457, 0.603], ["O", 0.8038, 0.6943, 0.6007], ["O", 0.3781, 0.8645, 0.9867], ["Ba", 0.419, 0.3241, 0.5031], ["O", 0.6573, 0.9332, 0.8783], ["O", 0.1998, 0.5155, 0.9627], ["O", 0.2601, 0.7164, 0.709], ["O", 0.1316, 0.8092, 0.8075], ["Ba", 0.0095, 0.0337, 0.9472], ["O", 0.8763, 0.379, 0.9911], ["Ba", 0.5698, 0.5964, 0.9156], ["O", 0.337, 0.4589, 0.66], ["O", 0.4719, 0.97, 0.5613], ["Ba", 0.2574, 0.5149, 0.4199], ["O", 0.4615, 0.8038, 0.4826], ["O", 0.1569, 0.3065, 0.5677], ["O", 0.2689, 0.2958, 0.3969], ["O", 0.6254, 0.6172, 0.3708], ["O", 0.9749, 0.2473, 0.4883], ["O", 0.9851, 0.9543, 0.3991], ["O", 0.7497, 0.2909, 0.71], ["O", 0.7119, 0.5092, 0.9608], ["Ba", 0.8182, 0.092, 0.8598], ["Ba", 0.1795, 0.9556, 0.8554], ["Ba", 0.4417, 0.6727, 0.6673], ["Ba", 0.3155, 0.8353, 0.7627], ["O", 0.78, 0.618, 0.8868], ["O", 0.2319, 0.0149, 0.9554], ["O", 0.2135, 0.7427, 0.4032], ["O", 0.0457, 0.5278, 0.3937], ["O", 0.8119, 0.2965, 0.8887], ["Ba", 0.7608, 0.0027, 0.4151], ["Ba", 0.1153, 0.9, 0.6827], ["Ba", 0.5593, 0.0003, 0.5009], ["O", 0.4444, 0.6877, 0.7968], ["Ba", 0.0276, 0.3143, 0.8011], ["O", 0.4697, 0.4771, 0.3961], ["O", 0.6155, 0.4034, 0.7852], ["O", 0.837, 0.5805, 0.4619], ["O", 0.0445, 0.2542, 0.9626], ["Ba", 0.645, 0.1915, 0.7626], ["O", 0.149, 0.1189, 0.814], ["O", 0.367, 0.3728, 0.9907], ["Ba", 0.9438, 0.7126, 0.8479], ["O", 0.2214, 0.3997, 0.4754], ["Ba", 0.4957, 0.2534, 0.4162], ["Ba", 0.3493, 0.7918, 0.5442], ["Ba", 0.6063, 0.8462, 0.8114], ["O", 0.3735, 0.1227, 0.4672], ["O", 0.3548, 0.8131, 0.8877], ["O", 0.0987, 0.0703, 0.6338], ["O", 0.5256, 0.0167, 0.3975]]}, "structure_after_r2scan": {"lattice_angstrom": [[11.106, 0.0, 0.0], [0.0, 11.106, 0.0], [0.0, 0.0, 38.68]], "sites_fractional": [["Si", 0.0313, 0.0128, 0.3622], ["Ge", 0.2294, 0.2342, 0.3563], ["Si", 0.9838, 0.4735, 0.3589], ["Ge", 0.2581, 0.7671, 0.3582], ["Si", 0.4827, 0.9739, 0.3581], ["Ge", 0.7694, 0.2723, 0.3567], ["Si", 0.5228, 0.5187, 0.3582], ["Ge", 0.7306, 0.7335, 0.3568], ["Si", 0.1148, 0.3697, 0.3213], ["Ge", 0.3833, 0.1247, 0.3238], ["Si", 0.1209, 0.8777, 0.3227], ["Ge", 0.3763, 0.6218, 0.324], ["Si", 0.6226, 0.3772, 0.3223], ["Ge", 0.8853, 0.1204, 0.3256], ["Si", 0.6196, 0.873, 0.3217], ["Ge", 0.8837, 0.6235, 0.3242], ["Si", 0.9986, 0.2446, 0.2862], ["Ge", 0.2492, 0.0019, 0.2872], ["Si", 0.0024, 0.7501, 0.2874], ["Ge", 0.2453, 0.4983, 0.2877], ["Si", 0.5034, 0.2502, 0.2871], ["Ge", 0.7491, 0.0014, 0.2882], ["Si", 0.4989, 0.7472, 0.2867], ["Ge", 0.7495, 0.5029, 0.2871], ["Si", 0.1223, 0.125, 0.2512], ["Ge", 0.3778, 0.375, 0.2512], ["Si", 0.1223, 0.625, 0.2512], ["Ge", 0.3778, 0.875, 0.2512], ["Si", 0.6223, 0.125, 0.2512], ["Ge", 0.8778, 0.375, 0.2512], ["Si", 0.6223, 0.625, 0.2512], ["Ge", 0.8778, 0.875, 0.2512], ["Si", 0.0027, 0.0, 0.2153], ["Ge", 0.2472, 0.25, 0.2153], ["Si", 0.0027, 0.5, 0.2153], ["Ge", 0.2472, 0.75, 0.2153], ["Si", 0.5027, 0.0, 0.2153], ["Ge", 0.7472, 0.25, 0.2153], ["Si", 0.5027, 0.5, 0.2153], ["Ge", 0.7472, 0.75, 0.2153], ["Si", 0.1223, 0.375, 0.1795], ["Ge", 0.3778, 0.125, 0.1795], ["Si", 0.1223, 0.875, 0.1795], ["Ge", 0.3778, 0.625, 0.1795], ["Si", 0.6223, 0.375, 0.1795], ["Ge", 0.8778, 0.125, 0.1795], ["Si", 0.6223, 0.875, 0.1795], ["Ge", 0.8778, 0.625, 0.1795], ["Si", 0.0027, 0.25, 0.1436], ["Ge", 0.2472, 0.0, 0.1436], ["Si", 0.0027, 0.75, 0.1436], ["Ge", 0.2472, 0.5, 0.1436], ["Si", 0.5027, 0.25, 0.1436], ["Ge", 0.7472, 0.0, 0.1436], ["Si", 0.5027, 0.75, 0.1436], ["Ge", 0.7472, 0.5, 0.1436], ["Si", 0.1223, 0.125, 0.1077], ["Ge", 0.3778, 0.375, 0.1077], ["Si", 0.1223, 0.625, 0.1077], ["Ge", 0.3778, 0.875, 0.1077], ["Si", 0.6223, 0.125, 0.1077], ["Ge", 0.8778, 0.375, 0.1077], ["Si", 0.6223, 0.625, 0.1077], ["Ge", 0.8778, 0.875, 0.1077], ["Si", 0.005, 0.0009, 0.0707], ["Ge", 0.2463, 0.2472, 0.0723], ["Si", 0.9992, 0.5049, 0.0729], ["Ge", 0.2498, 0.7479, 0.0702], ["Si", 0.4997, 0.0049, 0.0725], ["Ge", 0.7476, 0.2479, 0.0711], ["Si", 0.5029, 0.5004, 0.0709], ["Ge", 0.7443, 0.7513, 0.0725], ["Si", 0.1207, 0.3792, 0.0395], ["Ge", 0.3762, 0.1249, 0.0351], ["Si", 0.1199, 0.8709, 0.0338], ["Ge", 0.3896, 0.6315, 0.0329], ["Si", 0.6152, 0.3667, 0.0351], ["Ge", 0.8887, 0.1345, 0.0344], ["Si", 0.6198, 0.8812, 0.038], ["Ge", 0.8745, 0.6284, 0.0367], ["Si", 0.9921, 0.2894, 0.9996], ["Ge", 0.2682, 0.9808, 0.9984], ["Si", 0.9697, 0.7687, 0.9998], ["Ge", 0.2573, 0.4872, 0.0039], ["Si", 0.4681, 0.2676, 0.9979], ["Ge", 0.76, 0.9923, 0.0031], ["Si", 0.4959, 0.7826, 0.9983], ["Ge", 0.7564, 0.4862, 0.0031], ["O", 0.7211, 0.2259, 0.3976], ["O", 0.8387, 0.0408, 0.5778], ["Ba", 0.9794, 0.2359, 0.606], ["Ba", 0.3101, 0.6266, 0.8498], ["O", 0.4487, 0.1608, 0.6394], ["Ba", 0.9503, 0.499, 0.9247], ["O", 0.4812, 0.6458, 0.5919], ["O", 0.9376, 0.6346, 0.7054], ["Ba", 0.4878, 0.9594, 0.9223], ["O", 0.2646, 0.0244, 0.7156], ["O", 0.7303, 0.0321, 0.9599], ["O", 0.8361, 0.8088, 0.7854], ["Ba", 0.7898, 0.8194, 0.9225], ["O", 0.6051, 0.8511, 0.6684], ["Ba", 0.3561, 0.9061, 0.4365], ["Ba", 0.2895, 0.3349, 0.9265], ["Ba", 0.4914, 0.0242, 0.6964], ["O", 0.8726, 0.8771, 0.9915], ["Ba", 0.2157, 0.7216, 0.9352], ["O", 0.1318, 0.1145, 0.3735], ["Ba", 0.0752, 0.4119, 0.5203], ["O", 0.034, 0.3614, 0.6583], ["O", 0.6141, 0.5562, 0.7081], ["O", 0.405, 0.4702, 0.8928], ["O", 0.7683, 0.0051, 0.4783], ["O", 0.4975, 0.216, 0.96], ["O", 0.4598, 0.2533, 0.7243], ["Ba", 0.7929, 0.4727, 0.7431], ["O", 0.5097, 0.3417, 0.564], ["O", 0.1231, 0.3141, 0.7428], ["O", 0.5945, 0.392, 0.465], ["O", 0.8767, 0.3841, 0.3725], ["Ba", 0.2781, 0.0798, 0.5844], ["Ba", 0.9665, 0.7153, 0.4234], ["Ba", 0.6219, 0.6216, 0.4465], ["Ba", 0.667, 0.5159, 0.5699], ["Ba", 0.9619, 0.1957, 0.7029], ["O", 0.9258, 0.5188, 0.8052], ["O", 0.3758, 0.8777, 0.3672], ["O", 0.8588, 0.1715, 0.8002], ["Ba", 0.9825, 0.8808, 0.5976], ["O", 0.9997, 0.7186, 0.962], ["Ba", 0.466, 0.4973, 0.7564], ["O", 0.5655, 0.7608, 0.9625], ["O", 0.5161, 0.9795, 0.7677], ["Ba", 0.5741, 0.3449, 0.6746], ["Ba", 0.8573, 0.5276, 0.649], ["Ba", 0.1545, 0.5008, 0.6989], ["O", 0.7514, 0.3627, 0.6113], ["Ba", 0.1646, 0.1948, 0.4492], ["Ba", 0.6212, 0.1741, 0.5936], ["Ba", 0.0171, 0.6776, 0.7658], ["Ba", 0.3059, 0.164, 0.7652], ["O", 0.9478, 0.9591, 0.7167], ["Ba", 0.8203, 0.3603, 0.4499], ["Ba", 0.3414, 0.4383, 0.598], ["O", 0.7621, 0.7762, 0.3993], ["O", 0.1034, 0.613, 0.8875], ["Ba", 0.7725, 0.806, 0.7139], ["Ba", 0.9303, 0.048, 0.5173], ["O", 0.1594, 0.9006, 0.558], ["Ba", 0.2612, 0.2242, 0.672], ["Ba", 0.7457, 0.4402, 0.8411], ["O", 0.976, 0.94, 0.8902], ["Ba", 0.9837, 0.9889, 0.7804], ["Ba", 0.7213, 0.2629, 0.9452], ["Ba", 0.6409, 0.8363, 0.6046], ["O", 0.8157, 0.6857, 0.6028], ["O", 0.3797, 0.8658, 0.9872], ["Ba", 0.4287, 0.3203, 0.5038], ["O", 0.661, 0.9366, 0.8793], ["O", 0.1996, 0.5115, 0.9625], ["O", 0.2704, 0.7075, 0.7112], ["O", 0.1431, 0.808, 0.8092], ["Ba", 0.0105, 0.0314, 0.948], ["O", 0.8791, 0.3795, 0.9908], ["Ba", 0.5677, 0.5963, 0.9149], ["O", 0.35, 0.4511, 0.662], ["O", 0.481, 0.9593, 0.5626], ["Ba", 0.261, 0.5141, 0.4197], ["O", 0.4669, 0.7938, 0.481], ["O", 0.1699, 0.299, 0.5689], ["O", 0.2703, 0.2942, 0.3964], ["O", 0.6259, 0.6162, 0.3688], ["O", 0.9836, 0.2477, 0.4891], ["O", 0.9826, 0.9532, 0.397], ["O", 0.7594, 0.2769, 0.7122], ["O", 0.7146, 0.5084, 0.96], ["Ba", 0.8246, 0.0916, 0.8613], ["Ba", 0.1881, 0.9505, 0.8579], ["Ba", 0.4546, 0.6644, 0.6699], ["Ba", 0.3285, 0.8319, 0.7641], ["O", 0.7808, 0.6196, 0.8863], ["O", 0.2339, 0.0149, 0.9551], ["O", 0.2184, 0.741, 0.4017], ["O", 0.0498, 0.5266, 0.3921], ["O", 0.8215, 0.2967, 0.8906], ["Ba", 0.7618, 0.0029, 0.4156], ["Ba", 0.1287, 0.8903, 0.6844], ["Ba", 0.561, 0.9928, 0.5021], ["O", 0.4522, 0.6802, 0.7985], ["Ba", 0.0388, 0.3113, 0.8045], ["O", 0.4707, 0.4743, 0.3944], ["O", 0.6303, 0.3993, 0.7864], ["O", 0.8378, 0.5804, 0.4589], ["O", 0.0475, 0.2519, 0.9629], ["Ba", 0.654, 0.1842, 0.7652], ["O", 0.1612, 0.1181, 0.8174], ["O", 0.3683, 0.373, 0.991], ["Ba", 0.9495, 0.7127, 0.8484], ["O", 0.231, 0.3977, 0.4757], ["Ba", 0.4987, 0.2513, 0.4164], ["Ba", 0.3597, 0.7793, 0.5458], ["Ba", 0.6169, 0.8379, 0.8135], ["O", 0.3811, 0.1183, 0.4666], ["O", 0.3632, 0.8059, 0.8892], ["O", 0.1096, 0.0576, 0.6341], ["O", 0.53, 0.0173, 0.3953]]}, "definitions": "The barrier for holes is the channel's valence edge less the insulator's, and that for electrons is the insulator's conduction edge less the channel's. By our own rule, the glass's valence edge passes over one filled level for every 20 anions, which in oxides usually puts it 0.2 to 0.7 eV under the highest, and with nitrogen can put it further. Its conduction edge passes over up to as many empty levels that are spread over fewer than ten atoms.", "run_times": ["r²SCAN and HSE06 on the channel's crystal in our DFT code (8 atoms): 40 s on 16 vCPUs (AMD EPYC).", "melt, quench and vibrations of the glass with PET-MAD, 6 runs (88 atoms): 935 to 1,506 s each on 4 vCPUs (AMD EPYC).", "r²SCAN relaxation of the glass in our DFT code, 6 runs (88 atoms): 201 to 2,735 s each on 16 vCPUs (AMD EPYC, Intel Xeon).", "levels of the glass in our DFT code, once with HSE06 and twice with dielectric-dependent PBE0, 6 runs (88 atoms): 299 to 526 s each on 16 vCPUs (AMD EPYC, Intel Xeon).", "melt and quench of the insulator on the channel with PET-MAD, 10 runs (206 atoms): 515 to 1,121 s each on 16 vCPUs (AMD EPYC, Intel Xeon).", "r²SCAN relaxation of the stack in our DFT code, 10 runs (206 atoms): 243 to 669 s each on 16 vCPUs (AMD EPYC, Intel Xeon)."]}